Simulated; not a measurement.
{"formula": "C2H10Cl2N2Pt", "space_group": "P4/mnc", "property": "refractive index and optical absorption", "method": {"name": "r²SCAN+rVV10 by independent particles, moved to HSE06's gap, without excitons, local fields, phonons or spin–orbit coupling", "program": "dft", "known_error": "In our tests on three crystals of molecules or rare-gas atoms the refractive index was 6 to 9% too high, partly because their relaxed cells are denser than the measured ones."}, "notes": ["The onsets rest on HSE06's gap, which is too narrow in such crystals, and leave out excitons, which lower a real edge and so take back much of that error, or reverse it. In our two tests, that gap lay 0.3 and 0.4 eV above the measured edge of absorption."], "caution": "Some of these results are doubtful; see the notes after them.", "values": {"refractive_index_at_long_wavelengths": 1.84, "electronic_permittivity": 3.38, "refractive_index_at_589_nm": 1.89, "refractive_index_at_589_nm_by_polarisation": {"across c": 1.87, "along c": 1.93}, "birefringence_at_long_wavelengths": 0.041, "birefringence_at_589_nm": 0.068, "abbe_number": null, "onset_of_direct_absorption_at_1_per_μm_eV": 4.06, "onset_above_band_gap_eV": 2.17, "onset_of_direct_absorption_at_10_per_μm_eV": 4.21, "direct_absorption_at_589_nm_per_μm": 0.11, "efficiency_of_an_ideal_solar_cell_0.5_μm_thick_by_direct_absorption_percent": 2.0}, "structure": {"cell": {"a": 10.242, "c": 6.331}, "sites": [["N", "8h", 0.1059, 0.1722, 0], ["H", "8h", 0.1197, 0.3777, 0], ["H", "16i", 0.016, 0.6865, 0.1411], ["H", "16i", 0.165, 0.1673, 0.1298], ["Pt", "2a", 0, 0, 0], ["Pt", "2b", 0, 0, 0.5], ["C", "8h", 0.0437, 0.3027, 0], ["Cl", "8h", 0.2991, 0.6054, 0]], "relaxed_in": "r²SCAN+rVV10", "starting_structure": "a measured one from the Crystallography Open Database"}, "ground_state": {"method": "r²SCAN+rVV10", "program": "dft", "energy_above_hull_meV_per_atom": 146, "magnetic_order": "none"}, "notes_on_the_results": {"notes": ["Every transition is moved up by 1.13 eV, which makes the least direct gap 1.89 eV, as in HSE06. That is also its band gap.", "The transition across r²SCAN+rVV10's least direct gap, at Γ, is forbidden or nearly so: its Kane energy 2|p|²/m is under 0.01 eV. The first transition at that point whose mean Kane energy is 1 eV or more lies 2.19 eV higher.", "Direct absorption that is under 1 per μm, but can still matter in a thick piece, begins at the least direct gap of 1.89 eV.", "Some polarisation reaches 1 per μm at 3.86 eV, and each has done so by 4.06 eV. But they don't all reach it at once until 4.50 eV. By axis, it is first reached at 3.86 eV across c and 4.06 eV along c.", "Up to 9 eV, the mean ε₂, smoothed by 0.1 eV, has 6 peaks, of which the lowest in energy and the most prominent are 2.4 at 4.5 eV, 2.6 at 5.6 eV, 4.3 at 7.0 eV and 5.7 at 8.0 eV.", "Light of 589 nm lies above the direct gap, so the index there is the real part of a complex one, which we haven't tested and which can change fast with the wavelength. The mean index rises by 0.0310 from 656 to 486 nm, for an Abbe number of 28.7, which doesn't count, since the crystal absorbs at or near those wavelengths.", "Sunlight (AM1.5G) offers 17.2 mA/cm² above the band gap of 1.89 eV, of which a film 500 nm thick on a mirror, with no reflection at its front, absorbs 1.4. With only the radiative loss of a perfect absorber with that gap, a film's efficiency would be 2.0%. That is as uncertain as the absorption near the edge.", "The shift exceeds the gap that it corrects, so the strength of the absorption near the edge is uncertain. If p, d or f levels of Pt form a band edge, spin–orbit coupling mixes them, which can brighten a weak or forbidden transition, though not one that parity forbids, and can shrink the spread between polarisations.", "The remaining notes are on the crystal's structure and ground state.", "In our tests on crystals of molecules, so narrow a gap in r²SCAN+rVV10 was typically 25 to 40% narrower than HSE06's."]}, "run_times": {"this_property": ["HSE06 single point with band energies (68 atoms, 45 k-points, bands at 5 k-points): 68 s on 32 vCPUs (AMD EPYC).", "r²SCAN+rVV10 single point with independent-particle optics (68 atoms, 54 k-points, 302 bands, k·p interpolation between the k-points): 87 s on 16 vCPUs (Intel Xeon).", "r²SCAN+rVV10 single point with independent-particle optics (68 atoms, 54 k-points, 1 k-point for the optics, 101 empty bands): 30 s on 16 vCPUs (AMD EPYC).", "Together these used 67 vCPU-minutes."]}}